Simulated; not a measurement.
{"step": "TaBr* + H* → Ta* + HBr*", "face": "Al₃Ta(110)", "about": "Part of a network of reactions for the thermal atomic layer deposition of Al3Ta on itself. The slab was cut from the crystal at rev-vdW-DF2's lattice (a = 3.846, c = 8.550 Å), and is 8.1 Å thick, with its lowest 57% of atoms held and Al outermost. In rev-vdW-DF2 it had the lowest surface energy of 23 endings of 9 low-index faces that aren't polar, each in its smallest cell, at chemical potentials midway between those of the film's equilibria with its two neighbouring solids. In rev-vdW-DF2's tests of this slab with Cl, CO and an adatom, a finer k-mesh than the energies' moved an energy of adsorption by up to 0.01 eV (0.7%), a wider cell (where the site was the same) by 0.01 eV (0.6%), and more held layers by 0.04 eV (2.3%), where the percentages are of those energies' mean size.", "method": "Plane-wave PAW DFT in our DFT code. rev-vdW-DF2 made the structures and vibrations, from starts that learned potentials proposed, and r²SCAN+rVV10, optB88-vdW and RPBE are single points on those structures. optB88-vdW is close kin to rev-vdW-DF2, so their agreement shows little, and RPBE has no dispersion, so it binds large fragments too weakly. A star marks what is adsorbed. Each fragment is alone in its cell on a clean face, where a film that grows is crowded and rough. Energies are electronic, with no zero-point energy unless they say so. The slab is Al66Ta18, with its lowest 48 atoms held, in a cell of 1.40 nm² by 25 Å, with a dipole correction. Its k-mesh is 2×2 shifted for structures and 3×3 for energies, which are extrapolated from a Gaussian smearing of 0.2 eV. Each energy had a search for lower electronic states. rev-vdW-DF2's also tested for a magnet, and the other methods have spin only where it found one. Wavenumbers are with the slab held still, so by the reduced mass the stretch of a bond to one of its atoms is too low, by up to about half where that atom is much the lighter. Reactants and products are each at their lowest found, and apart, from runs that aren't among those timed here. Atoms count as bonded within 1.22 times the sum of their covalent radii plus 0.1 Å, and hollows of different stacking aren't told apart.", "search": "The learned potential PET-MAD began 18 scans and 40 guesses with the bonds half made, and refined the lowest, which it also tried at 24 other places. Another learned potential climbed from 32 copies of the lowest tops. DFT tried 4 of the lowest paths, and a lower one may exist. Moves between sites and conformers are taken to be faster than the step. One calculator jumped between all these structures, which is the likely cause of any warning on its trajectory's energy.", "known_errors": ["Against 15 barriers of small molecules on Ru, Rh, Ir and NiAl, derived from measurements (three are those of functionals that match molecular beams, one of them RPBE), the mean absolute error was 0.41 eV (46% of the mean size) in rev-vdW-DF2, 0.50 (55%) in r²SCAN+rVV10, 0.35 (39%) in optB88-vdW and 0.16 (18%) in RPBE. On average rev-vdW-DF2 put the 7 from the gas 0.56 eV (77%) too low, the 5 splittings on the surface 0.29 eV (31%) too low and the 3 recombinations 0.28 eV (22%) too high. In rev-vdW-DF2, 29 differences between them of over 0.2 eV (0.87 on average) were 58% off, and 86% had the right sign. So rev-vdW-DF2 missed our pass mark (0.2 eV and 25%, with differences under 50% off and 85% right in sign). RPBE met it. Trends between faces are barely tested. No measured case had a halogen, a precursor or a large ligand, or was on Mo or a silicide.", "In all 26 whole reactions that were checked against tabulated enthalpies (of metal halides, carbonyls and RuO₄), all four methods put the way from the gaseous precursor to the film too far uphill, by a mean 1.6 to 1.9 eV a molecule (47% to 57% of the mean size). Their spread doesn't show this error, and how it's shared among the steps is unknown.", "A random 162 steps were searched again on PET-MAD alone, about three times as hard and from another seed. In rev-vdW-DF2 its top was over 0.1 eV lower (about 14% of a typical barrier) in 24, and that much higher in 11. Only 10 of the lower ones were converged saddles that lead to the products, and those were at most 0.5 eV lower.", "As a test of the program alone, VASP made r²SCAN+rVV10 single points on the same structures for 1099 steps of smaller fragments without spin. Its barriers differed from our DFT code's by a mean 0.004 eV (0.6% of their mean size), and by at most 0.03."], "outcome": "The top is a saddle that was converged on DFT's forces, with a negative curvature along its mode. DFT relaxations from its two sides gave the structures before and after it. Those could stop at 0.05 eV/Å, so either may be a shelf and no true minimum.", "top_above_the_reactants_eV": {"rev-vdW-DF2": 2.02, "r²SCAN+rVV10": 2.33, "optB88-vdW": 2.08, "RPBE": 2.02, "range": "0.31 eV, 15% of their mean size (0.31 eV without RPBE)"}, "reaction_energy_eV": {"rev-vdW-DF2": 2.07, "r²SCAN+rVV10": 2.4, "optB88-vdW": 2.13, "RPBE": 2.1, "range": "0.33 eV, 15% of their mean size (0.33 eV without RPBE)", "signs": "agree"}, "rates": {"about": "By transition-state theory, at kT/h over the highest in free energy of the top and the two sides, with no tunnelling, diffusion or count of equivalent paths. Where two fragments meet, a constant is per site, and is to be multiplied by both coverages. The adsorbate's atoms vibrate harmonically on a rigid slab, with imaginary modes and those under 50 cm⁻¹ raised to that, which understates the entropy of what is loosely bound.", "°C": [200, 300, 400], "forward": {"rev-vdW-DF2_zero_point_change_to_the_top_eV": -0.02, "rev-vdW-DF2_prefactor_over_the_top_at_300_°C_per_s": "1.0e+13", "log10_rate_constant_per_s": {"rev-vdW-DF2": [-8.3, -4.6, -1.9], "r²SCAN+rVV10": [-11.7, -7.4, -4.3], "optB88-vdW": [-9.0, -5.1, -2.4], "RPBE": [-8.4, -4.6, -2.0], "range": [3.4, 2.8, 2.4], "range_without_RPBE": [3.4, 2.8, 2.4]}}, "backward": {"rev-vdW-DF2_zero_point_change_to_the_top_eV": -0.01, "rev-vdW-DF2_prefactor_over_the_top_at_300_°C_per_s": "6.6e+11", "log10_rate_constant_per_s": {"rev-vdW-DF2": [12.5, 12.3, 12.2], "r²SCAN+rVV10": [12.6, 12.4, 12.3], "optB88-vdW": [12.5, 12.4, 12.3], "RPBE": [12.7, 12.6, 12.4], "range": [0.2, 0.3, 0.2], "range_without_RPBE": [0.1, 0.1, 0.1]}}}, "in_rev-vdW-DF2": {"apart": {"TaBr*": "Ta to 5 Al", "H*": "H to 2 Al", "Ta*": "Ta to 6 Al and 1 Ta", "HBr*": "no bond to the slab"}, "along_the_path": {"before": {"eV_against_the_top_on_the_structures_mesh": -2.64, "parting_Ta1–Br2_Å": 2.5, "forming_Br2–H3_Å": 3.9, "bonded": "Ta to 4 Al and 1 Ta; H to 1 Al"}, "top": {"eV_against_the_top_on_the_structures_mesh": 0.0, "parting_Ta1–Br2_Å": 4.38, "forming_Br2–H3_Å": 1.51, "bonded": "Ta to 5 Al and 1 Ta"}, "after": {"eV_against_the_top_on_the_structures_mesh": -0.01, "parting_Ta1–Br2_Å": 4.76, "forming_Br2–H3_Å": 1.5, "bonded": "Ta to 4 Al and 1 Ta"}}, "at_the_top": {"bonds_to_the_slab_Å": {"Ta1–Ta(s)": [2.5], "Ta1–Al(s)": [2.73, 2.74, 2.75, 2.75, 3.42]}, "own_bonds_Å": {"Br2–H3": 1.51}, "bader_charge_e": -0.62, "bader_charges_e": {"Ta1": -0.4, "Br2": -0.28, "H3": 0.07}, "work_function_eV": {"clean": 4.01, "with_it": 4.49}, "d_band_centre_of_the_bonded_atoms_when_clean_eV": 0.47, "largest_move_of_a_slab_atom_Å": 0.23, "wavenumbers_cm-1": "12i 15 45 75 108 154 305 432 1660", "structure_Å": "Ta1 0.00 0.00 1.08; Br2 0.02 3.66 3.49; H3 0.00 2.73 2.30; Ta(s) 0.00 -0.01 -1.42; Al(s) 2.70 -0.03 -1.02; Al(s) 1.35 -2.23 0.21; Al(s) -1.37 2.19 0.18; Al(s) -1.36 -2.22 0.20; Al(s) 1.36 2.19 0.17"}}, "notes": ["In rev-vdW-DF2, r²SCAN+rVV10, optB88-vdW, RPBE the top lies below the reactants or the products, so the barrier is only the rise to the higher of those."], "notes_on_the_results": {"doubts": ["The minimum just before the top, with the reactants side by side, lies 0.62 eV below them apart, so the barrier from there is that much higher."]}, "run_times": ["a search for a fragment's poses with the learned potential PET-MAD (86 atoms): 120 s on 16 vCPUs (AMD EPYC).", "a search for a step's saddles with the learned potential PET-MAD (87 atoms): 1,389 s on 16 vCPUs (AMD EPYC).", "rev-vdW-DF2 search for a saddle and its ends in our DFT code, with the learned potential PET-MAD choosing the steps, 2 runs (87 atoms): 585 to 1,484 s each on 16 vCPUs (AMD EPYC, Intel Xeon).", "rev-vdW-DF2 relaxation of a slab in our DFT code (84 atoms): 35 s on 16 vCPUs (AMD EPYC).", "rev-vdW-DF2 single point on a slab in our DFT code, with a search for lower electronic states, 3 runs (84 to 87 atoms): 18 to 240 s each on 16 vCPUs (AMD EPYC).", "r²SCAN+rVV10 single point on a slab in our DFT code, with a search for lower electronic states, 2 runs (84 to 87 atoms): 126 to 342 s each on 16 vCPUs (AMD EPYC, Intel Xeon).", "optB88-vdW single point on a slab in our DFT code, with a search for lower electronic states, 2 runs (84 to 87 atoms): 29 to 290 s each on 16 vCPUs (AMD EPYC, Intel Xeon).", "RPBE single point on a slab in our DFT code, with a search for lower electronic states, 2 runs (84 to 87 atoms): 28 to 34 s each on 16 vCPUs (AMD EPYC).", "searches for saddles and their ends with a learned potential, and not DFT (87 atoms): 30 s on one shared H100.", "rev-vdW-DF2 force constants of an adsorbate by finite differences in our DFT code (87 atoms): 279 s on 16 vCPUs (AMD EPYC)."]}